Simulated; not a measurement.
{"formula": "Ag2MgTiSe4", "space_group": "I-4", "property": "Pockels effect", "method": {"name": "r²SCAN perturbation theory for χ⁽²⁾, the Raman tensors and the Born charges, and r²SCAN+rVV10 finite displacements for the vibrations at Γ, in a clamped cell at 0 K and at low optical frequency", "program": "The DFT code, with our own scripts for combining those by Veithen, Gonze and Ghosez's formula", "known_error": "In our tests on three crystals whose gaps in r²SCAN are under 1.5 eV, CdSe's r was 0.9 times the measured one, GaAs's 1.4 times, and CuCl's had the wrong sign."}, "notes": ["r is in Voigt's notation, with x, y and z along a, b and c. Symmetry gives the entries that aren't listed, and all change sign in the inverted crystal.", "Each largest value is over all polarisations of the light and directions of the field. The field's sense, which isn't given, is the one that makes r positive, and its parts' signs follow that.", "A field E changes the refractive index n by −n³rE/2.", "The remaining notes are on the crystal's structure and ground state.", "r²SCAN+rVV10 puts Cu's and Ag's filled d levels too high, so such a compound's gap is typically 0.6 to 1.1 eV too narrow, and can close."], "values": {"largest_r_pm_per_V": 8.06, "largest_n3r_pm_per_V": 162, "largest_n3r_over_the_permittivity_along_the_field_pm_per_V": 15.2, "of_the_largest_r": {"light_polarised": "at θ = 51° from z and φ = −39° from x", "field": "at θ = 63° from z and φ = −41° from x", "electrons_part_pm_per_V": 5.97, "ions_part_pm_per_V": 2.09, "clamped_permittivity_along_the_field": 10.7, "vibrations_that_give_most": [{"frequency_cm-1": 73, "part_pm_per_V": 0.51, "kinetic_energy": "52% on Se, 27% on Ag and 12% on Ti"}, {"frequency_cm-1": 326, "part_pm_per_V": 0.4, "kinetic_energy": "74% on Ti and 24% on Se"}, {"frequency_cm-1": 22, "part_pm_per_V": 0.29, "kinetic_energy": "63% on Ag and 34% on Se"}]}, "r_pm_per_V": {"r41": -7.22, "r63": -5.96, "r13": 1.34, "r51": 1.27}, "electrons_parts_pm_per_V": {"r41": -5.05, "r63": -4.73, "r13": 1.66, "r51": 1.78}, "ions_parts_pm_per_V": {"r41": -2.16, "r63": -1.23, "r13": -0.32, "r51": -0.51}, "refractive_indices_for_light_polarised": {"across c": 2.754, "along c": 2.664}}, "structure": {"cell": {"a": 5.984, "c": 11.459}, "sites": [["Ag", "2a", 0, 0, 0], ["Ag", "2c", 0, 0.5, 0.25], ["Mg", "2b", 0, 0, 0.5], ["Ti", "2d", 0, 0.5, 0.75], ["Se", "8g", 0.2267, 0.2622, 0.6303]], "relaxed_in": "r²SCAN+rVV10", "starting_structure": "a calculated one from the Alexandria database"}, "ground_state": {"method": "r²SCAN+rVV10", "program": "dft", "energy_above_hull_meV_per_atom": 90, "magnetic_order": "none"}, "notes_on_the_results": {"notes": ["The electrons' response keeps r²SCAN's own gap, which is about 1.3 eV on its k-mesh, though a mesh can miss the band edges. The cell is clamped, as above its acoustic resonances, so the part that a piezoelectric strain adds is left out.", "The product n³r is largest for about the same light and field as r.", "The ratio of n³r to the clamped permittivity along the field is largest for about the same light and field as n³r. That permittivity is 10.6."]}, "run_times": {"this_property": ["r²SCAN DFPT Raman tensors and χ⁽²⁾ with their ground state (8 atoms, 4×4×4 k-mesh, 5×5×5 k-mesh for the density and further k-points of its own for the field's response): 52 s on 16 vCPUs (AMD EPYC).", "r²SCAN+rVV10 finite-difference Γ-point phonons with their ground state (8 atoms, 75 k-points): 77 s on 16 vCPUs (Intel Xeon).", "r²SCAN DFPT permittivity and Born charges with their ground state (8 atoms, 75 k-points, further k-points of its own for the field's response): 18 s on 16 vCPUs (Intel Xeon).", "Together these used 39 vCPU-minutes."]}}